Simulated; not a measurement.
{"formula": "Cu2CdGeTe4", "space_group": "I-42m", "property": "point defect", "of": {"defect": "Ge on Cu's site"}, "method": {"name": "r²SCAN+rVV10 supercell at one k-point, searched from several starting structures in PBEsol, corrected for its size, and set against HSE06's band edges", "program": "VASP 6.6.1, with our DFT code for the band edges and the permittivity, and pydefect 0.10.1 for the correction", "known_error": "This sort of defect wasn't checked systematically, but donors' levels deeper than 0.1 eV were 0.4 eV from measured ones on average, and anion vacancies' 0.6 eV; formation energies were 0.5 eV off for Schottky and Frenkel pairs, nearly all in halides, and a like calculation of neutral oxygen vacancies was 0.8 eV off."}, "notes": ["The remaining notes are on the crystal's structure and ground state.", "r²SCAN+rVV10 puts Cu's and Ag's filled d levels too high, so such a compound's gap is typically 0.6 to 1.1 eV too narrow, and can close.", "With spin–orbit coupling a gap in r²SCAN+rVV10 is usually too narrow, so it needn't be nearer the real one than the gap without."], "caution": "Some of these results are doubtful; see the notes after them.", "structure": {"cell": {"a": 6.151, "c": 11.914}, "sites": [["Cu", "4d", 0, 0.5, 0.25], ["Cd", "2a", 0, 0, 0], ["Ge", "2b", 0, 0, 0.5], ["Te", "8i", 0.2359, 0.2359, 0.3623]], "relaxed_in": "r²SCAN+rVV10", "starting_structure": "a calculated one from the Materials Project"}, "values": {"host_band_gap_eV": 0.68, "stable_charges": [1, 0], "further_charges_may_be_stable": true, "transition_levels": [{"charges": "+1/0", "above_valence_band_eV": 0.67, "below_conduction_band_eV": 0.02, "kind": "shallow donor"}], "formation_energy_with_fermi_level_at_valence_band_top_eV": {"+2": 1.01, "+1": 0.91, "0": 1.57}, "formation_energy_with_fermi_level_in_mid_gap_eV": 1.25, "growth_for_these_energies": {"favours_the_defect": "most", "chemical_potentials_from_elements_at_0_K_eV": {"Ge": 0.0, "Cu": -0.13}, "in_equilibrium_with": ["the phases into which the crystal would decompose, in its place", "solid CdTe from the Materials Project", "solid GeTe from Alexandria"]}}, "ground_state": {"method": "r²SCAN+rVV10", "program": "our DFT code", "energy_above_hull_meV_per_atom": 13, "magnetic_order": "none"}, "notes_on_the_results": {"notes": ["Charges from +3 to +1 were calculated, in a supercell of 48 atoms whose images lie 11.4 Å apart. There, at one mean-value k-point, away from Γ, VASP relaxed ten defect structures with PBEsol, and then, with r²SCAN+rVV10, the best at each charge that the defect held. A relaxation stops, often at its first step in the second functional, once it is predicted to gain under 4 meV more in the first or 8 meV in the second, and that gain is counted. One that runs out of steps may have up to 50 meV left. The size correction (after Kumagai and Oba) uses a static permittivity of 13.0 to 13.9 by axis, from our DFT code's perturbation theory with r²SCAN. That functional gives this crystal a direct gap of only 0.22 eV, so the permittivity is a rough one, from a coarse k-mesh that avoids the points of high symmetry.", "Aligned by the mean electrostatic potential, HSE06's valence-band top lies 0.39 eV below r²SCAN+rVV10's, and its conduction-band bottom 0.13 eV above r²SCAN+rVV10's, whose gap is 0.16 eV with the supercell's settings. Spin–orbit coupling is left out, and may narrow that gap by up to a few tenths of an eV. Unless it is said below, a deep level stays put while those edges move, so its depth changes by that edge's shift.", "The level (+1/0) is shallow: no supercell had that charge, and a hydrogen-like model with a calculated band mass of 0.21 free-electron masses binds it by roughly 0.016 eV.", "At a charge of +1, it has 1 Cu at 2.74 Å, 3 Te at 2.74 to 2.89 Å, 1 Cd at 3.03 Å and 1 Ge at 3.17 Å, where Cu had 4 Te at 2.56 Å (of which 1 Te is now 4.33 Å away), and lies 2.0 Å off the site.", "At a charge of +3 it or the atoms near it can rearrange, but the best such structure that was found misses being stable by 0.27 eV where it comes nearest: it has 4 Te at 2.69 Å, where Cu had 4 Te at 2.56 Å.", "These energies put the crystal 13 meV per atom above its competing phases of other formulas, which is within the functional's error, so it is taken as level with them, which narrows the chemical potentials' range or fixes them.", "No run was made at a charge of 0, so a deeper state there isn't ruled out. No run was made at a negative charge, since the search stops where PBEsol shows no level of the defect's own for more electrons, so such a state isn't ruled out.", "These numbers aren't settled, and are only for information. With the Fermi level at the valence-band top, the formation energy came out at 1.18 eV at a charge of +3.", "At a charge of +1 it has moved so far that it is really an interstitial beside a vacancy. Only the nearest neighbours are listed, so longer bonds may be left out."]}, "run_times": {"this_property": ["Our DFT code, r²SCAN single point, 2 runs (8 atoms): 18 s (75 k-points) and 19 s (200 k-points) on 4 vCPUs (Intel Xeon).", "Our DFT code, r²SCAN single point with band energies, 5 runs (8 atoms): from 10 s (5×5×5 k-mesh, bands at 7 k-points) to 24 s (75 k-points, bands at 4 k-points) on 4 vCPUs, summing to 88 s.", "Our DFT code, HSE06 single point with band energies, 2 runs (8 atoms, 75 k-points): 49 s (bands at 3 k-points) and 61 s (bands at 1 k-point) on 16 vCPUs.", "Our DFT code, HSE06 single point (8 atoms, 75 k-points): 29 s on 16 vCPUs (AMD EPYC).", "Our DFT code, r²SCAN DFPT permittivity and Born charges with their ground state (8 atoms, 32 k-points): 5.6 min on 4 vCPUs (AMD EPYC 9R45).", "Our DFT code, r²SCAN DFPT Γ-point phonons with their ground state (8 atoms, 32 k-points): 66 min on 4 vCPUs (AMD EPYC 7R43).", "pydefect, finite-size charge corrections, 13 runs: 2 to 3 s each on 4 vCPUs, summing to 28 s.", "Its runs, timed or not, include those on the perfect crystal, and any on an element, but not those behind its hull of competing phases."]}}